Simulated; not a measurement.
{"material": "amorphous Nb₁₉Ti₁₂Ta₆Te₆₃ oxide", "family": "optical oxide films and glasses", "design": {"base": "Te", "second": "Ti", "second_percent": 12, "third": "Ta", "third_percent": 6, "fourth": "Nb", "fourth_percent": 19}, "nominal_atomic_percent": {"Nb": 6.08, "O": 68.0, "Ta": 1.92, "Te": 20.16, "Ti": 3.84}, "method": "One cell of this glass, which learned potentials quenched from the melt and DFT then relaxed. One cell's values scatter about the glass's. Springs kept the hot anions from pairing. So fast a quench leaves more disorder than a real glass has, and the composition may really crystallise or unmix. VASP then calculated the cells in r²SCAN+rVV10 at one k-point, without spin. A cell counts as relaxed if no force is over 0.15 eV/Å. A learned potential proposes how the ions follow a strain or a field, and directions in which it slides are pinned. That can leave one cell's modulus a fifth too high. The moduli are Voigt's averages, an upper bound. Neighbours are counted within 1.32 times the cation's usual distance to its three nearest anions, and their means are over the cations. The mean bond length averages each kind of bond's median. The formation energy is from the elements' crystals and molecules, whose runs had their own cutoff and k-meshes, with no correction. The electrons' responses are plain r²SCAN's. The spectrum is of independent electrons on a finer mesh, with the empty bands raised by HSE06's shift. Tauc's line is fitted where α is 30,000 to 200,000 per cm, and no gap is given where it ends well below the cells' lowest transitions. The index is at 633 nm, from ε∞ in a finite field, with that spectrum's dispersion.", "check_against_measurements": {"summary": "Against measurements on dense films and bulk glasses of oxides and oxynitrides, this method's mean error, and its root-mean-square error in a change, were: density 1% low and 5% (45 cases); Young's modulus 18% low and 21% (29 cases); index 1% high and 3% (34 cases); dielectric constant κ 3% low and 37% (76 cases); Tauc gap 13% low and 23% (31 cases, and 1 with no value). Over amorphous materials of all sorts, they were 1% high and 2% for 50 bond lengths, and 1% high and 13% for 53 coordination numbers. No formation energy or thermal conductivity was compared.", "properties": {"density": {"bar": "met", "least_change_taken_as_resolved": "12%"}, "Young's modulus": {"bar": "missed, with an error in a change of 21% (23% among films), against a bar of 11% and 64% for predicting no change", "least_change_taken_as_resolved": "26%"}, "refractive index": {"bar": "missed, with an error in a change of 4.1% among films, against a bar of 3.5% and 19% for predicting no change", "least_change_taken_as_resolved": "7%"}, "dielectric constant κ": {"bar": "missed, with an error in a change of 37% (45% among films), against a bar of 15% and 90% for predicting no change", "least_change_taken_as_resolved": "57%"}, "Tauc gap": {"bar": "missed, with an error in a change of 23%, against a bar of 9% and 39% for predicting no change", "least_change_taken_as_resolved": "26%"}, "mean bond length": {"bar": "missed, with an error in a change of 2.7% among films, against a bar of 2% and 22% for predicting no change", "least_change_taken_as_resolved": "4%"}, "mean coordination number": {"bar": "missed, with an error in a change of 13% (15% among films), against a bar of 10% and 69% for predicting no change", "least_change_taken_as_resolved": "17%"}}}, "atoms_in_the_cell": {"Nb": 6, "O": 68, "Ta": 2, "Te": 20, "Ti": 4}, "density_g_per_cm3": 5.37, "youngs_modulus_gpa": 72.928, "mean_coordination": 4.531, "mean_bond_length_angstrom": 1.947, "formation_energy_ev_per_atom": -1.878, "static_dielectric_constant": 27.176, "refractive_index": 2.233, "tauc_gap_ev": 3.765, "bulk_modulus_gpa": 47.03, "shear_modulus_gpa": 29.37, "electronic_dielectric_constant": 4.698, "hse06_gap_between_levels_at_gamma_ev": 4.021, "failures": [], "structure_from_the_learned_potential": {"cubic_cell_side_angstrom": 11.248, "positions_angstrom": {"Nb": [[5.708, 2.907, 1.468], [10.969, 11.042, 5.543], [6.6, 3.531, 8.897], [6.659, 10.946, 11.073], [6.797, 7.162, 5.132], [10.796, 4.694, 10.783]], "O": [[7.277, 6.938, 1.617], [3.69, 2.763, 0.805], [8.442, 0.576, 11.176], [11.02, 10.051, 9.53], [7.772, 0.63, 3.246], [7.497, 3.034, 1.998], [6.444, 0.368, 9.401], [9.757, 2.994, 11.054], [1.277, 7.759, 5.498], [10.072, 7.157, 6.75], [1.344, 10.552, 4.715], [6.292, 5.842, 3.857], [5.402, 4.877, 1.35], [11.094, 0.269, 0.417], [8.191, 7.571, 8.752], [7.794, 4.94, 9.059], [4.392, 9.42, 2.134], [5.507, 10.043, 7.425], [7.153, 9.925, 1.621], [2.927, 6.16, 7.639], [6.098, 3.218, 10.64], [8.526, 3.13, 4.402], [8.586, 7.042, 4.354], [1.839, 5.658, 2.863], [7.549, 8.9, 5.969], [8.236, 2.317, 8.812], [7.3, 9.185, 10.469], [5.799, 1.057, 0.987], [9.559, 10.764, 6.856], [9.931, 10.115, 2.141], [2.982, 8.974, 7.542], [5.159, 7.616, 0.349], [1.885, 2.842, 3.131], [2.7, 7.444, 0.932], [6.96, 3.317, 6.8], [3.746, 9.318, 4.843], [7.164, 0.466, 6.627], [4.793, 10.119, 10.682], [10.627, 4.187, 2.677], [10.319, 5.479, 9.12], [9.996, 7.221, 2.228], [2.221, 0.791, 10.481], [10.264, 9.219, 4.818], [4.615, 0.955, 5.623], [5.283, 4.997, 8.406], [1.058, 3.411, 0.231], [0.544, 5.964, 0.557], [3.741, 0.221, 8.43], [10.145, 0.817, 4.247], [0.291, 8.531, 0.284], [2.686, 9.178, 9.982], [0.892, 10.1, 7.093], [5.026, 6.898, 6.135], [0.804, 7.427, 8.635], [9.533, 4.41, 6.697], [9.238, 5.425, 0.4], [7.429, 6.084, 6.588], [1.855, 3.716, 7.0], [6.035, 8.46, 3.871], [11.113, 2.837, 8.776], [3.072, 3.086, 9.508], [3.43, 0.513, 3.233], [1.41, 5.003, 9.589], [4.997, 2.77, 3.292], [5.325, 7.931, 8.986], [0.304, 1.532, 6.326], [5.117, 2.273, 8.241], [2.183, 10.167, 1.208]], "Ta": [[8.821, 6.069, 7.836], [1.253, 9.176, 8.759]], "Te": [[1.324, 2.115, 7.828], [8.778, 5.792, 2.257], [1.058, 5.614, 7.839], [0.976, 7.353, 1.778], [1.642, 0.683, 1.048], [4.094, 1.42, 9.92], [10.547, 7.379, 4.924], [0.882, 4.317, 3.777], [10.153, 9.791, 0.111], [3.542, 2.045, 4.294], [4.383, 5.272, 6.785], [9.615, 1.546, 9.87], [2.743, 4.187, 11.102], [9.035, 2.044, 2.905], [7.836, 10.064, 7.398], [4.967, 10.177, 3.731], [8.697, 2.762, 6.353], [6.681, 7.412, 10.216], [8.289, 9.973, 3.08], [5.407, 6.608, 2.161]], "Ti": [[3.6, 9.043, 0.523], [4.334, 9.459, 8.732], [5.398, 0.674, 7.213], [2.177, 9.265, 5.795]]}}, "structure_relaxed_by_dft": {"cubic_cell_side_angstrom": 11.368, "positions_angstrom": {"Nb": [[5.768, 2.951, 1.486], [11.056, 11.076, 5.588], [6.662, 3.622, 9.018], [6.727, 11.112, 11.209], [6.888, 7.27, 5.247], [10.935, 4.741, 10.898]], "O": [[7.405, 7.02, 1.68], [3.753, 2.896, 0.784], [8.457, 0.697, 0.028], [0.057, 10.23, 9.672], [7.877, 0.576, 3.3], [7.549, 2.988, 2.103], [6.566, 0.332, 9.512], [9.912, 3.033, 11.174], [1.279, 7.796, 5.552], [10.167, 7.274, 6.863], [1.323, 10.578, 4.759], [6.351, 5.943, 3.942], [5.586, 4.949, 1.42], [11.263, 0.291, 0.495], [8.392, 7.691, 8.954], [7.833, 5.059, 9.154], [4.36, 9.483, 2.165], [5.543, 10.235, 7.455], [7.062, 10.088, 1.706], [2.947, 6.142, 7.728], [6.155, 3.312, 10.766], [8.601, 3.08, 4.521], [8.651, 7.13, 4.474], [1.832, 5.692, 2.759], [7.527, 9.077, 5.99], [8.291, 2.412, 9.005], [7.424, 9.323, 10.692], [5.823, 1.119, 0.968], [9.614, 10.826, 6.896], [9.91, 10.122, 2.017], [3.054, 9.147, 7.598], [5.238, 7.745, 0.337], [1.904, 2.895, 3.121], [2.696, 7.544, 0.887], [7.062, 3.387, 6.913], [3.754, 9.379, 4.859], [7.247, 0.508, 6.701], [4.852, 10.253, 10.79], [10.743, 4.191, 2.692], [10.4, 5.503, 9.235], [10.163, 7.172, 2.348], [2.297, 0.847, 10.601], [10.366, 9.257, 4.862], [4.667, 1.04, 5.678], [5.314, 5.055, 8.479], [1.111, 3.508, 0.212], [0.541, 6.068, 0.481], [3.823, 0.271, 8.538], [10.24, 0.741, 4.298], [0.193, 8.57, 0.283], [2.826, 9.181, 10.031], [0.856, 10.08, 7.129], [5.055, 6.921, 6.214], [0.866, 7.444, 8.747], [9.575, 4.543, 6.761], [9.352, 5.453, 0.431], [7.496, 6.291, 6.749], [1.738, 3.703, 7.099], [6.062, 8.531, 3.898], [11.113, 2.73, 8.799], [3.133, 3.132, 9.591], [3.435, 0.517, 3.275], [1.362, 4.954, 9.63], [4.985, 2.779, 3.275], [5.518, 8.163, 9.065], [0.325, 1.441, 6.38], [5.22, 2.298, 8.361], [2.216, 10.257, 1.079]], "Ta": [[8.929, 6.191, 7.999], [1.37, 9.198, 8.793]], "Te": [[1.252, 2.073, 7.9], [8.903, 5.807, 2.263], [1.072, 5.639, 7.906], [0.996, 7.412, 1.742], [1.724, 0.661, 1.035], [4.145, 1.486, 10.007], [10.622, 7.423, 5.031], [0.907, 4.373, 3.736], [10.363, 9.964, 0.0], [3.55, 2.055, 4.297], [4.424, 5.304, 6.86], [9.633, 1.582, 10.037], [2.8, 4.248, 11.164], [9.088, 2.021, 2.999], [7.876, 10.207, 7.438], [4.993, 10.197, 3.747], [8.805, 2.862, 6.483], [6.762, 7.588, 10.376], [8.336, 10.034, 3.036], [5.56, 6.662, 2.245]], "Ti": [[3.686, 9.1, 0.486], [4.43, 9.641, 8.828], [5.461, 0.747, 7.247], [2.175, 9.31, 5.823]]}}, "run_times": ["melt and quench on the learned potential PET-MAD-S 1.6 (with VASP's single points, to correct its pressure), 6 runs (97 to 100 atoms): 4,026 to 7,383 s each on 4 vCPUs (AMD EPYC, Intel Xeon).", "r²SCAN+rVV10 relaxation in VASP, 6 runs (97 to 100 atoms): 568 to 5,213 s each on 16 vCPUs (AMD EPYC, Intel Xeon).", "r²SCAN response to a field in VASP, 4 runs (97 to 100 atoms): 1,946 to 3,088 s each on 16 vCPUs (AMD EPYC, Intel Xeon).", "r²SCAN+rVV10 force constants in VASP, 4 runs (97 to 100 atoms): 596 to 931 s each on 16 vCPUs (AMD EPYC, Intel Xeon).", "r²SCAN+rVV10 elastic constants in VASP, 5 runs (97 to 100 atoms): 922 to 1,087 s each on 16 vCPUs (AMD EPYC, Intel Xeon).", "HSE06 levels in VASP, 4 runs (97 to 100 atoms): 228 to 366 s each on 16 vCPUs (AMD EPYC, Intel Xeon).", "r²SCAN optical spectrum in VASP, 4 runs (97 to 100 atoms): 632 to 1,611 s each on 16 vCPUs (AMD EPYC, Intel Xeon).", "r²SCAN+rVV10 elastic constants in VASP, with no result: 1,402 s on 16 vCPUs (AMD EPYC)."]}